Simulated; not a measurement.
{"formula": "Y3CBi", "space_group": "Cmmm", "property": "relaxed structure and formation energy", "method": {"name": "r²SCAN", "program": "our DFT code", "known_error": "On compounds other than oxides and halides in our tests, it missed measured formation enthalpies by 0.06 eV per atom and volumes by 1.6% on average. Its competing phases and elements may have used any of our builds. Put on one zero, their energies agreed within 0.13 meV per atom in nine of ten, but about one magnetic run in fifty ended in another state."}, "notes": ["A learned potential took the relaxation's first steps, and DFT finished it. No distortion of lower symmetry was looked for, except any that an order of spins or orbitals brings, so the crystal may be unstable against one.", "The values with spin–orbit coupling rest on a further run, with no atom moved. All the others leave it out. In our tests on six compounds, our DFT code and VASP differed by 0.01 eV per atom on average in the coupling's effect on the formation energy.", "The hull is built from a list of measured and predicted phases of these elements, in the same method. Most of those were relaxed by a learned potential and then loosely by DFT, which in a few left the potential's cell as it was.", "In our tests the cohesive energies of 22 transition metals missed by 0.4 eV per atom on average, and a compound carries its elements' errors in proportion.", "Without spin–orbit coupling, which lowers free atoms of Tl, Pb, Bi and Po, the cohesive energy is too high.", "The states at the Fermi level are averaged over about 0.1 eV.", "A label such as Y1 counts that element's sites, in the structure's order.", "The formation energy is relative to hcp Y (ferromagnetic in r²SCAN, unlike the real metal; the moments lower that metal by about 40 meV per Y atom), graphite and rhombohedral Bi.", "Our list of phases has no other structure of this formula, so none was compared."], "values": {"formation_energy_eV_per_atom": -0.706, "energy_above_hull_meV_per_atom": 0, "cohesive_energy_eV_per_atom": 5.16, "band_gap_eV": 0.0, "states_at_fermi_level_per_eV_per_atom": 0.5, "unenhanced_sommerfeld_coefficient_mJ_per_K2_per_mol_of_atoms": 1.17, "density_g_per_cm3": 6.66, "volume_Å3_per_atom": 24.32, "magnetic_order": "none", "formation_energy_with_spin_orbit_eV_per_atom": -0.686, "band_gap_with_spin_orbit_eV": 0.0, "states_at_fermi_level_with_spin_orbit_per_eV_per_atom": 0.49, "dimensions_of_bonding": 3, "is_polar": false, "nearest_neighbours_Å": {"Y–C": 2.43, "Y–Bi": 3.41}, "neighbours": {"Y1": "2 C at 2.47 Å (180° apart), 4 Bi at 3.41 Å and 8 Y (2 at 3.42, 4 at 3.45 and 2 at 3.65 Å)", "Y2": "2 C at 2.48 Å (98° apart), 8 Y at 3.25 to 3.65 Å and 4 Bi at 3.62 Å", "Y3": "2 C at 2.43 Å (179° apart), 3 Bi at 3.42 Å and 8 Y (4 at 3.45 and 4 at 3.49 Å)", "C": "6 Y (2 at 2.43, 2 at 2.47 and 2 at 2.48 Å) [CY₆ octahedron, angles 82 to 95°]", "Bi": "11 Y (4 at 3.41, 3 at 3.42 and 4 at 3.62 Å)"}, "shortest_distances_of_other_pairs_Å": {"Bi–Bi": 3.98}, "lowest_mixture_of_other_formulas": [{"formula": "Y2C", "space_group": "R-3m", "share_of_atoms": 0.6, "formation_energy_eV_per_atom": -0.418, "structure_is_from": "the Materials Project"}, {"formula": "YBi", "space_group": "Fm-3m", "share_of_atoms": 0.4, "formation_energy_eV_per_atom": -1.128, "structure_is_from": "the Materials Project"}], "energy_above_that_mixture_meV_per_atom": -4}, "structure": {"cell": {"a": 6.846, "b": 14.604, "c": 4.866}, "sites": [["Y", "4e", 0.25, 0.25, 0], ["Y", "4g", 0.2371, 0, 0], ["Y", "4j", 0, 0.1299, 0.5], ["C", "4i", 0, 0.128, 0], ["Bi", "4j", 0, 0.3638, 0.5]], "relaxed_in": "r²SCAN", "before_relaxation": {"source": "a calculated one from the Open Quantum Materials Database", "space_group": "Cmmm", "cell": {"a": 6.865, "b": 14.61, "c": 4.882}, "sites": [["Y", "4e", 0.25, 0.25, 0], ["Y", "4g", 0.2373, 0, 0], ["Y", "4j", 0, 0.1299, 0.5], ["C", "4i", 0, 0.1276, 0], ["Bi", "4j", 0, 0.3652, 0.5]]}}, "notes_on_the_results": {"notes": ["The relaxed crystal is itself among the listed phases, one from OQMD.", "No lower state came from starting with parallel or opposed spins. The first, coarse run had moments, which died in the relaxation."]}, "run_times": {"relaxation_and_ground_state": ["The learned potential PET-MAD, first guess at the structure, which DFT may not use (10 atoms): 15 s on 4 vCPUs (AMD EPYC).", "Our DFT code, r²SCAN single point, 6 runs (spin-polarised): from 15 s (10 atoms, 48 k-points) to 45 s (10 atoms, 144 k-points, light settings) on 4 vCPUs (Intel Xeon), summing to 3.1 min.", "Our DFT code, r²SCAN single point, 3 runs: from 2 s (10 atoms, 144 k-points, light settings) to 3 s (20 atoms, 72 k-points, spin-polarised, light settings) on one H100 GPU, summing to 9 s.", "Our DFT code, r²SCAN single point, 2 runs (spin-polarised, light settings): 4 s (10 atoms, 144 k-points) and 8 s (20 atoms, 72 k-points) on 16 vCPUs (AMD EPYC).", "Our DFT code, r²SCAN relaxation, 2 runs (10 atoms, 160 k-points, spin-polarised, 5 steps): 14 to 18 s each on 16 vCPUs (AMD EPYC).", "Our DFT code, r²SCAN single point with band energies (10 atoms, 200 k-points, bands at 172 k-points): 3 s on one H100 GPU.", "Our DFT code, r²SCAN single point with density of states (10 atoms, 90 k-points, 720-point k-mesh for the density of states): 13 s on 4 vCPUs (Intel Xeon 6975P-C).", "Our DFT code, r²SCAN+SOC single point with density of states (10 atoms, 90 k-points, 720-point k-mesh for the density of states): 34 s on 16 vCPUs (AMD EPYC).", "Together these used 35 vCPU-minutes and 12 s of an H100."]}}